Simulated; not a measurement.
{"formula": "Ba4InIrO8", "space_group": "Cmmm", "property": "electric field gradients and quadrupole couplings", "method": {"name": "r²SCAN", "program": "dft", "known_error": "These runs use the DFT code's usual PAW data, as the ground state did."}, "notes": ["The gradients are for atoms at rest. Vzz is the tensor's principal value of largest size. A coupling is the size of eQVzz/h, for the isotope's tabulated quadrupole moment Q (Stone, IAEA, INDC(NDS)-0833, 2021). A site's number counts its element's sites in the structure's order.", "Spin–orbit coupling is left out, which can move the gradients at and beside In and Ir. In our tests it moved some heavy elements' by next to nothing, and Bi's in Bi₂Se₃ by over half.", "The gradients are those of the magnetic state, whose order, uneven filling of the orbitals or slight distortion can give a site a gradient or an asymmetry that the structure's symmetry forbids. Where it makes a site's atoms differ, the largest is given. An NQR line leaves out the hyperfine field of that order, which would split it.", "The gradient at Ir depends on how its open d shell is filled, which spin–orbit coupling, left out here, can change. In our tests on four salts of Fe with nearly degenerate d orbitals, the splittings were mostly 1.6 to 3 times too large.", "The remaining notes are on the crystal's structure and ground state.", "The magnetic orders were compared without spin–orbit coupling, which is strong on Ir, and can change which is lowest.", "r²SCAN can choose the wrong magnetic order, or give one to a crystal that really has none."], "caution": "The crystal's structure or ground state is in some doubt; see the notes after the results.", "structure": {"cell": {"a": 5.904, "b": 13.144, "c": 5.906}, "sites": [["Ba", "4i", 0, 0.3572, 0], ["Ba", "4j", 0, 0.1421, 0.5], ["In", "2a", 0, 0, 0], ["Ir", "2c", 0.5, 0, 0.5], ["O", "4i", 0, 0.1606, 0], ["O", "4j", 0, 0.3515, 0.5], ["O", "8o", 0.2582, 0, 0.2645]], "relaxed_in": "r²SCAN", "starting_structure": "a guess, made by putting other elements into another crystal's structure, and relaxing or resizing it with learned potentials"}, "values": {"sites": {"Ba1": {"Vzz_1e21_V_per_m2": -8.41, "asymmetry": 0.5, "isotope": "137Ba", "quadrupole_coupling_size_MHz": 48.0, "highest_NQR_line_MHz": 25.0}, "Ba2": {"Vzz_1e21_V_per_m2": 3.74, "asymmetry": 0.68, "isotope": "137Ba", "quadrupole_coupling_size_MHz": 21.3, "highest_NQR_line_MHz": 11.5}, "In": {"Vzz_1e21_V_per_m2": -16.7, "asymmetry": 0.03, "isotope": "115In", "quadrupole_coupling_size_MHz": 312, "highest_NQR_line_MHz": 52.0}, "Ir": {"Vzz_1e21_V_per_m2": 25.4, "asymmetry": 0.01, "Vzz_axis": "along b (towards a neighbouring O)", "isotope": "191Ir", "quadrupole_coupling_size_MHz": 501, "highest_NQR_line_MHz": 250}, "O1": {"Vzz_1e21_V_per_m2": 4.35, "asymmetry": 0.09, "isotope": "17O", "quadrupole_coupling_size_MHz": 2.69, "highest_NQR_line_MHz": 0.807}, "O2": {"Vzz_1e21_V_per_m2": 6.09, "asymmetry": 0.0, "isotope": "17O", "quadrupole_coupling_size_MHz": 3.77, "highest_NQR_line_MHz": 1.13}, "O3": {"Vzz_1e21_V_per_m2": 10.9, "asymmetry": 0.32, "isotope": "17O", "quadrupole_coupling_size_MHz": 6.76, "highest_NQR_line_MHz": 1.99}}}, "ground_state": {"method": "r²SCAN", "program": "dft", "energy_above_hull_meV_per_atom": 0, "magnetic_order": "antiferromagnetic"}, "notes_on_the_results": {"notes": ["By Löwdin's projections in the DFT code, Ir's d orbitals hold 6.77 electrons, and dxy + dx²−y² − (dxz + dyz)/2 − dz² is +0.50, with z along the axis of Vzz. These counts move charge from anions to cations, so they compare only between sites with like neighbours, and to about 0.03 electron. A positive imbalance makes Vzz more positive, but uneven p orbitals, which aren't counted, often outweigh it.", "The gradient at Ir is less sure than the known error says.", "The remaining notes are on the crystal's structure and ground state.", "Without a U, the gap in r²SCAN of a compound with moments on an open d shell can be several times too narrow.", "By the formula's charges, its Ir has four 5d electrons, and in an octahedron spin–orbit coupling usually leaves such an ion with no moment (J = 0). So the real crystal may well have no moments on Ir, and no order of them. In our tests K₂OsBr₆ and Ba₂YIrO₆ kept their moments even with the coupling, though both are really non-magnetic (Warzanowski et al., doi:10.1103/PhysRevB.108.125120, 2023; and Hammerath et al., arXiv:1707.06027, 2017)."]}, "run_times": {"this_property": ["r²SCAN single point with electric field gradients (28 atoms, 150 k-points, spin-polarised): 79 s on 16 vCPUs (Intel Xeon).", "r²SCAN single point (28 atoms, 150 k-points, spin-polarised): 61 s on 16 vCPUs (AMD EPYC).", "Together these used 37 vCPU-minutes."]}}